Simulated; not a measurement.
{"formula": "Ti5TaCo6", "space_group": "Immm", "property": "orbital make-up of the electronic states", "method": {"name": "r²SCAN, with Löwdin's projections of the states", "program": "our DFT code", "known_error": "In our tests on 61 crystals, our DFT code and VASP agreed within 0.05 eV on a centre and 1 point on a share nine times in ten, but another choice of orbitals often changes a share by 10 to 60% of itself, and typically moves a centre by 0.1 eV, or by 0.3 for an early metal's d and 0.7 for a metal's p."}, "notes": ["Our DFT code projects the states on free atoms' orbitals, made orthogonal by Löwdin's method, and our own script averages over energy, so counts and shares are approximate.", "A shell's centre is the mean energy of the middle 80% of its filled states, over all its element's atoms, and its marks are the means around their 10% and 90% points. Its count includes its share of the bonds, so a formally empty shell has one too.", "Energies are from the Fermi level, and states are counted down to −12 eV, or −17 for Ti 3d and Ta 5d. A shell may have gaps between its marks, so its centre is a mean and needn't be a level. Weight in a distant band can pull a mark far out, and the centre too.", "Densities of states are of both spins, and are converged to about 5%, except beside narrow peaks and in dips. Those at the Fermi level are averaged over about 0.1 eV, so beside a steep edge they take in its tail.", "The rest of the states lies in shells that aren't named, such as most elements' outer s, or in no orbital, as between the atoms. Most metals' empty p shells aren't projected on, so their neighbours' counts and shares take in part of that weight.", "These states are calculated without spin–orbit coupling, which would split Ta 5d.", "The remaining notes are on the crystal's structure and ground state.", "r²SCAN puts the magnetic metals Cr, Fe and Co too low in energy beside many of their compounds, so one that has been made can seem unstable, most of all where that element is among its competing phases.", "r²SCAN can give a metal moments that are too large, or that the real one lacks, and can choose the wrong order."], "structure": {"cell": {"a": 4.244, "b": 6.01, "c": 12.728}, "sites": [["Ti", "2a", 0, 0, 0], ["Ti", "4i", 0, 0, 0.3326], ["Ti", "4j", 0.5, 0, 0.1671], ["Ta", "2d", 0.5, 0, 0.5], ["Co", "4h", 0, 0.2538, 0.5], ["Co", "8l", 0, 0.2483, 0.1674]], "relaxed_in": "r²SCAN", "starting_structure": "a guess, made by putting other elements into a known structure and scaling its cell"}, "values": {"filled_shells": {"Ti 3d": {"electrons_per_atom": 2.9, "centre_eV": -2.32, "lower_mark_eV": -4.3, "upper_mark_eV": -0.5}, "Ta 5d": {"electrons_per_atom": 4.2, "centre_eV": -2.83, "lower_mark_eV": -4.7, "upper_mark_eV": -0.5}, "Co 3d": {"electrons_per_atom": 7.8, "centre_eV": -2.69, "lower_mark_eV": -4.1, "upper_mark_eV": -1.4}}, "states_at_the_fermi_level_per_eV_per_atom": 0.63, "mean_states_per_eV_per_atom_in_ranges_from_the_fermi_level": {"−1.5 to 0 eV": 0.66, "−0.3 to 0 eV": 0.59, "0 to 0.3 eV": 0.73, "0 to 1.5 eV": 1.3}, "shares_at_the_fermi_level_percent": {"Ti 3d": 55, "Co 3d": 18, "Ta 5d": 13, "the rest": 13}, "states_at_the_fermi_level_per_eV_per_atom_of_its_element": {"Ti 3d": 0.83, "Ta 5d": 1.03, "Co 3d": 0.23}}, "ground_state": {"method": "r²SCAN", "program": "our DFT code", "energy_above_hull_meV_per_atom": 9, "magnetic_order": "ferromagnetic"}, "notes_on_the_results": {"notes": ["Within 1.5 eV of the Fermi level the density of states, per eV and atom and averaged over about 0.1 eV, is highest (2.81) at +1.20 eV. Within 1.5 eV of the Fermi level it is lowest (0.41) at −0.85 eV."]}, "run_times": {"this_property": ["Our DFT code, r²SCAN single point with density of states (12 atoms, 9×9×9 k-mesh, 16×16×16 k-mesh for the density of states, spin-polarised): 3.6 min on 16 vCPUs (Intel Xeon)."]}}